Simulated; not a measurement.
{"formula": "MgAu3In5", "space_group": "C2/c", "property": "electric field gradients and quadrupole couplings", "method": {"name": "r²SCAN", "program": "dft", "known_error": "In our tests on 74 crystals, 83 quadrupole couplings of various elements lay typically 10% from the measured ones, and within 25% four times in five, though small ones can be far off."}, "notes": ["Spin–orbit coupling is left out, which can move the gradients at and beside Au and In. In our tests it moved some heavy elements' by next to nothing, and Bi's in Bi₂Se₃ by over half."], "caution": "Some of these results are doubtful; see the notes after them.", "structure": {"cell": {"a": 14.586, "b": 6.522, "c": 9.229, "beta": 108.51}, "sites": [["Mg", "4e", 0, 0.2512, 0.25], ["Au", "4a", 0, 0, 0], ["Au", "8f", 0.1648, 0.4991, 0.3322], ["In", "4e", 0, 0.7515, 0.25], ["In", "8f", 0.1651, 0.2496, 0.5801], ["In", "8f", 0.1661, 0.2502, 0.0852]], "relaxed_in": "r²SCAN", "starting_structure": "a guess, made by putting other elements into another crystal's structure, and relaxing or resizing it with learned potentials"}, "values": {"sites": null}, "ground_state": {"method": "r²SCAN", "program": "dft", "energy_above_hull_meV_per_atom": 0, "magnetic_order": "none"}, "notes_on_the_results": {"notes": ["The gradients are for atoms at rest. Vzz is the tensor's principal value of largest size, in 10²¹ V/m², and η its asymmetry. C_Q is the size of eQVzz/h, for ¹⁹⁷Au, which has spin 3/2 and Q = +547 mb (Stone, IAEA, INDC(NDS)-0833, 2021). A site's number counts its element's sites in the structure's order. None is given as a value, since a gradient at Au didn't settle.", "At Au1, Vzz = +4.37 towards a neighbouring Mg and η = 0.19, so ¹⁹⁷Au has C_Q = 57.8 MHz and its NQR line at 29.1 MHz. A coarser mesh of k-points changes it by 8%.", "The gradient at Au2 didn't settle, since its Vzz of about +2.45 changes by 0.86 on a coarser mesh of k-points.", "By Löwdin's projections, Au1's d orbitals hold 9.64 electrons, and dxy + dx²−y² − (dxz + dyz)/2 − dz² is −0.06, with z along the axis of Vzz. These counts move charge from anions to cations, so they compare only between sites with like neighbours, and to about 0.03 electron. A positive imbalance makes Vzz more positive, but uneven p orbitals, which aren't counted, often outweigh it.", "Vzz at other sites: Mg +0.17, In1 −5.59, In2 −2.63, In3 −3.09.", "At another element's site that isn't called unsure, a coarser mesh of k-points may change the gradient by up to a quarter, or by 0.04 × 10²¹ V/m² where it is small."]}, "run_times": {"this_property": ["r²SCAN single point with electric field gradients, 2 runs (18 atoms, 800 eV cutoff): 77 s (240 k-points) and 2.4 min (480 k-points) on 16 vCPUs (AMD EPYC).", "r²SCAN single point (18 atoms, 240 k-points): 43 s on 16 vCPUs (AMD EPYC).", "Together these used 71 vCPU-minutes."]}}